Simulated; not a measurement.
{"step": "MoOI* → MoO* + I*", "face": "tetragonal MoSi₂(110)", "about": "Part of a network of reactions for the thermal atomic layer deposition of MoSi2 on itself. The slab was cut from the crystal at rev-vdW-DF2's lattice (a = 3.215, c = 7.867 Å), and is 6.8 Å thick, with its lowest 50% of atoms held and Mo and Si outermost. In rev-vdW-DF2 its surface energy is 8% above that of the lowest face that was tried, (112), at chemical potentials midway between those of the film's equilibria with its two neighbouring solids. In rev-vdW-DF2's tests of this slab with Cl, CO and an adatom, a finer k-mesh than the energies' moved an energy of adsorption by up to 0.005 eV (0.2%), a wider cell (where the site was the same) by 0.007 eV (0.3%), and more held layers by 0.04 eV (2.1%), where the percentages are of those energies' mean size. The film is taken to be this form of the crystal, though it may grow in another, or be amorphous.", "method": "Plane-wave PAW DFT in our DFT code. rev-vdW-DF2 made the structures and vibrations, from starts that learned potentials proposed, and r²SCAN+rVV10, optB88-vdW and RPBE are single points on those structures. optB88-vdW is close kin to rev-vdW-DF2, so their agreement shows little, and RPBE has no dispersion, so it binds large fragments too weakly. A star marks what is adsorbed. Each fragment is alone in its cell on a clean face, where a film that grows is crowded and rough. Energies are electronic, with no zero-point energy unless they say so. The slab is Mo28Si56, with its lowest 42 atoms held, in a cell of 1.25 nm² by 22.5 Å, with a dipole correction. Its k-mesh is 2×2 shifted for structures and 3×3 for energies, which are extrapolated from a Gaussian smearing of 0.2 eV. Each energy had a search for lower electronic states. rev-vdW-DF2's also tested for a magnet, and the other methods have spin only where it found one. Wavenumbers are with the slab held still, so by the reduced mass the stretch of a bond to one of its atoms is too low, by up to about half where that atom is much the lighter. Reactants and products are each at their lowest found, and apart, from runs that aren't among those timed here. Atoms count as bonded within 1.22 times the sum of their covalent radii plus 0.1 Å, and hollows of different stacking aren't told apart.", "search": "The learned potential PET-MAD began 18 scans and 40 guesses with the bonds half made, and refined the lowest, which it also tried at 24 other places. Another learned potential climbed from 32 copies of the lowest tops. DFT tried 3 of the lowest paths, and a lower one may exist. Moves between sites and conformers are taken to be faster than the step. One calculator jumped between all these structures, which is the likely cause of any warning on its trajectory's energy.", "known_errors": ["Against 15 barriers of small molecules on Ru, Rh, Ir and NiAl, derived from measurements (three are those of functionals that match molecular beams, one of them RPBE), the mean absolute error was 0.41 eV (46% of the mean size) in rev-vdW-DF2, 0.50 (55%) in r²SCAN+rVV10, 0.35 (39%) in optB88-vdW and 0.16 (18%) in RPBE. On average rev-vdW-DF2 put the 7 from the gas 0.56 eV (77%) too low, the 5 splittings on the surface 0.29 eV (31%) too low and the 3 recombinations 0.28 eV (22%) too high. In rev-vdW-DF2, 29 differences between them of over 0.2 eV (0.87 on average) were 58% off, and 86% had the right sign. So rev-vdW-DF2 missed our pass mark (0.2 eV and 25%, with differences under 50% off and 85% right in sign). RPBE met it. Trends between faces are barely tested. No measured case had a halogen, a precursor or a large ligand, or was on Mo or a silicide.", "In all 26 whole reactions that were checked against tabulated enthalpies (of metal halides, carbonyls and RuO₄), all four methods put the way from the gaseous precursor to the film too far uphill, by a mean 1.6 to 1.9 eV a molecule (47% to 57% of the mean size). Their spread doesn't show this error, and how it's shared among the steps is unknown.", "A random 162 steps were searched again on PET-MAD alone, about three times as hard and from another seed. In rev-vdW-DF2 its top was over 0.1 eV lower (about 14% of a typical barrier) in 24, and that much higher in 11. Only 10 of the lower ones were converged saddles that lead to the products, and those were at most 0.5 eV lower.", "As a test of the program alone, VASP made r²SCAN+rVV10 single points on the same structures for 1099 steps of smaller fragments without spin. Its barriers differed from our DFT code's by a mean 0.004 eV (0.6% of their mean size), and by at most 0.03."], "outcome": "The top is a saddle that was converged on DFT's forces, with a negative curvature along its mode. DFT relaxations from its two sides gave the structures before and after it. Those could stop at 0.05 eV/Å, so either may be a shelf and no true minimum.", "top_above_the_reactants_eV": {"rev-vdW-DF2": 1.46, "r²SCAN+rVV10": 1.61, "optB88-vdW": 1.49, "RPBE": 1.48, "range": "0.15 eV, 10% of their mean size (0.15 eV without RPBE)"}, "reaction_energy_eV": {"rev-vdW-DF2": 1.16, "r²SCAN+rVV10": 1.31, "optB88-vdW": 1.14, "RPBE": 1.14, "range": "0.17 eV, 14% of their mean size (0.17 eV without RPBE)", "signs": "agree"}, "rates": {"about": "By transition-state theory, at kT/h over the highest in free energy of the top and the two sides, with no tunnelling, diffusion or count of equivalent paths. Where two fragments meet, a constant is per site, and is to be multiplied by both coverages. The adsorbate's atoms vibrate harmonically on a rigid slab, with imaginary modes and those under 50 cm⁻¹ raised to that, which understates the entropy of what is loosely bound.", "°C": [200, 300, 400], "forward": {"rev-vdW-DF2_zero_point_change_to_the_top_eV": -0.01, "rev-vdW-DF2_prefactor_over_the_top_at_300_°C_per_s": "2.5e+12", "log10_rate_constant_per_s": {"rev-vdW-DF2": [-3.1, -0.4, 1.5], "r²SCAN+rVV10": [-4.7, -1.7, 0.4], "optB88-vdW": [-3.3, -0.6, 1.4], "RPBE": [-3.3, -0.5, 1.4], "range": [1.6, 1.3, 1.1], "range_without_RPBE": [1.6, 1.3, 1.1]}}, "backward": {"rev-vdW-DF2_zero_point_change_to_the_top_eV": 0.0, "rev-vdW-DF2_prefactor_over_the_top_at_300_°C_per_s": "1.7e+12", "log10_rate_constant_per_s": {"rev-vdW-DF2": [9.1, 9.6, 10.0], "r²SCAN+rVV10": [9.1, 9.6, 10.0], "optB88-vdW": [8.5, 9.2, 9.6], "RPBE": [8.6, 9.3, 9.7], "range": [0.6, 0.4, 0.4], "range_without_RPBE": [0.6, 0.4, 0.4]}}}, "in_rev-vdW-DF2": {"apart": {"MoOI*": "Mo to 2 Mo and 2 Si; I to 1 Mo; O to 1 Mo", "MoO*": "Mo to 2 Mo and 2 Si; O to 1 Mo", "I*": "I to 1 Mo"}, "along_the_path": {"before": {"eV_against_the_top_on_the_structures_mesh": -1.48, "parting_Mo1–I2_Å": 2.73, "bonded": "Mo to 2 Mo and 2 Si; I to 1 Mo; O to 1 Mo"}, "top": {"eV_against_the_top_on_the_structures_mesh": 0.0, "parting_Mo1–I2_Å": 4.89, "bonded": "Mo to 2 Mo and 2 Si; I to 1 Mo and 2 Si; O to 1 Mo"}, "after": {"eV_against_the_top_on_the_structures_mesh": -0.25, "parting_Mo1–I2_Å": 6.05, "bonded": "Mo to 2 Mo and 2 Si; I to 1 Mo; O to 1 Mo"}}, "at_the_top": {"bonds_to_the_slab_Å": {"Mo1–Si(s)": [2.37, 2.37], "Mo1–Mo(s)": [2.9, 2.95], "I2–Si(s)": [2.85, 2.87], "I2–Mo(s)": [3.03], "O3–Mo(s)": [2.05]}, "own_bonds_Å": {"Mo1–O3": 1.81}, "bader_charge_e": -0.84, "bader_charges_e": {"Mo1": 0.46, "I2": -0.35, "O3": -0.94}, "work_function_eV": {"clean": 4.45, "with_it": 4.27}, "d_band_centre_of_the_bonded_atoms_when_clean_eV": -0.11, "largest_move_of_a_slab_atom_Å": 0.21, "wavenumbers_cm-1": "17 41 97 113 121 191 223 413 685", "structure_Å": "Mo1 0.00 0.00 1.87; I2 0.94 4.78 2.31; O3 -0.34 -1.77 2.05; Si(s) 1.43 -0.21 0.00; Si(s) -1.40 0.33 -0.01; Mo(s) -0.42 -2.21 0.04; Mo(s) 0.43 2.21 -0.03; Si(s) 2.24 4.15 -0.14; Si(s) -0.54 4.67 -0.14; Mo(s) 1.28 6.61 -0.08"}}, "doubts": ["Some of these results are doubtful; see the notes after them."], "notes_on_the_results": {"doubts": ["On a rigid slab the saddle has no imaginary mode, so its lowest one is left out of the rates."]}, "run_times": ["a search for a fragment's poses with the learned potential PET-MAD (87 atoms): 792 s on 16 vCPUs (Intel Xeon).", "a search for a step's saddles with the learned potential PET-MAD (87 atoms): 1,342 s on 16 vCPUs (AMD EPYC).", "rev-vdW-DF2 search for a saddle and its ends in our DFT code, with the learned potential PET-MAD choosing the steps, 2 runs (87 atoms): 870 to 975 s each on 16 vCPUs (Intel Xeon).", "rev-vdW-DF2 relaxation of a slab in our DFT code (84 atoms): 23 s on 16 vCPUs (AMD EPYC).", "rev-vdW-DF2 single point on a slab in our DFT code, with a search for lower electronic states, 3 runs (84 to 87 atoms): 35 to 324 s each on 16 vCPUs (AMD EPYC, Intel Xeon).", "r²SCAN+rVV10 single point on a slab in our DFT code, with a search for lower electronic states, 2 runs (84 to 87 atoms): 142 to 251 s each on 16 vCPUs (AMD EPYC, Intel Xeon).", "optB88-vdW single point on a slab in our DFT code, with a search for lower electronic states, 2 runs (84 to 87 atoms): 37 to 63 s each on 16 vCPUs (AMD EPYC, Intel Xeon).", "RPBE single point on a slab in our DFT code, with a search for lower electronic states, 2 runs (84 to 87 atoms): 101 to 173 s each on 16 vCPUs (Intel Xeon).", "searches for saddles and their ends with a learned potential, and not DFT (87 atoms): 27 s on one shared H100.", "rev-vdW-DF2 force constants of an adsorbate by finite differences in our DFT code (87 atoms): 216 s on 16 vCPUs (AMD EPYC)."]}